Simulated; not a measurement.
{"formula": "Nb4Ru4Ir5", "space_group": "I4/m", "property": "plasma frequency and Fermi velocity", "method": {"name": "r²SCAN", "program": "The DFT code and BoltzTraP2 26.3.1", "known_error": "In our tests on 28 metals, its plasma frequencies missed the measured ones by 13% in the median and were mostly too high, most of all in the magnets Fe and FeSn, at 1.7 and 2.6 times the measured."}, "notes": ["BoltzTraP2 interpolated the bands from 1076 irreducible k-points. The sums over the Fermi surface are at 300 K, without spin–orbit coupling. The plasma frequency is Drude's, unscreened. All electrons are taken to have one mean free path λ, which isn't calculated. Correlations that make electrons heavier are left out."], "values": {"plasma_frequency_eV": 3.39, "rms_fermi_velocity_1e5_m_per_s": 3.49, "resistivity_times_mean_free_path_1e-16_ohm_m2": 16.3, "lowest_plasma_frequency_eV": 2.91, "highest_plasma_frequency_eV": 4.19, "resistivity_times_mean_free_path_along_best_axis_1e-16_ohm_m2": 10.7, "resistivity_times_mean_free_path_along_worst_axis_1e-16_ohm_m2": 22.1}, "structure": {"cell": {"a": 10.039, "c": 3.89}, "sites": [["Nb", "8h", 0.1367, 0.2307, 0], ["Ru", "8h", 0.0768, 0.6057, 0], ["Ir", "2a", 0, 0, 0], ["Ir", "8h", 0.3081, 0.4569, 0]], "relaxed_in": "r²SCAN", "starting_structure": "a calculated one from the Alexandria database"}, "ground_state": {"method": "r²SCAN", "program": "dft", "energy_above_hull_meV_per_atom": 84, "magnetic_order": "none"}, "notes_on_the_results": {"notes": ["The plasma frequency is 2.91 eV in the ab plane and 4.19 along c, with a root mean square of 3.39. On their own k-mesh, these sums have 0.54 states per eV and atom at the Fermi level.", "The resistivity times λ is 22.1 × 10⁻¹⁶ Ω m² in the ab plane and 10.7 along c, with a harmonic mean of 16.3."]}, "run_times": {"this_property": ["r²SCAN single point with band energies, 8 runs (13 atoms, 320 k-points): from 7 s (bands at 56 k-points) to 39 s (bands at 538 k-points) on 16 vCPUs, summing to 3.1 min.", "BoltzTraP2, band interpolation and Boltzmann transport, 4 runs (13 atoms, 9 bands): from 5 s (143 irreducible k-points) to 11 s (1,076 irreducible k-points) on 4 vCPUs (AMD EPYC), summing to 27 s.", "Together these used 52 vCPU-minutes."]}}